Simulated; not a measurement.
{"film": "amorphous In–Zn oxide (In:Zn = 1:2)", "defect": "one added H", "method": "Plane-wave PAW DFT in VASP 6.6.1, with the potentials In_d, Ga_d_GW, Zn, O and H, at 450 eV, in a periodic amorphous cell of about 72 metal atoms, made self-consistent at the one k-point (¼, ¼, ¼). Each run begins with a rough one in PBEsol, which in a charged cell gives a BRMIX warning, as it starts from neutral atoms. Every run is a single point at a structure that r²SCAN relaxed in our DFT code, in a cell that a learned potential had quenched. A defect's structure is a minimum from a search about one site. It needn't be the lowest there, nor its charge the stable one. The cell has one defect for about 100 O, and a uniform background cancels any charge. Its O are matched to the perfect film's by the least movement, which also names any vacant site, and a distance from the defect is from the nearest of that site and its H. r²SCAN and LAK are meta-GGAs, and HSE06 is a screened hybrid. A shift is a core electron's binding energy, as XPS sees it, less its element's mean in the perfect cell. An initial-state shift has no hole, and is that of the depth of r²SCAN's 1s level, for the metals too. A shift with the hole comes from the cost in total energy of taking an electron from one atom's O 1s, In 3d, Ga 2p or Zn 2p shell and out of the cell, while the valence electrons relax, without spin, and the atoms and the other core electrons are held. That cost less the 1s level's depth is set against its mean over eight O, or two atoms of that metal, drawn at random from the perfect cell, and the difference is added to the initial-state shift. A defect's cell is aligned with the perfect one on the levels of the half of the atoms that lie furthest from the defect. The atoms described are any hydroxyl's O, the nearest metal to any H on metal and, where electrons are trapped, the nearby metal or pair of metals whose spheres gain most s electrons in r²SCAN. Beside an H, those must also match the metals that hold the electrons in our DFT code. If that leaves no O or no metal, the most changed one is added, which is that within 4 Å whose 1s level the defect moves most, up or down. In, Ga and Zn count as bonded to O within 2.65, 2.35 and 2.5 Å, and to H within 2.45, 2.2 and 2.25, and H to O within 1.3.", "film's_making": "The film is modelled by 7 cubic, periodic and stoichiometric cells of 156 atoms, with no surface and no hydrogen of their own. A learned potential cooled each from a melt, at 10 K/ps from 1,900 to 700 K, at no pressure. 1 more of this film's cells was dropped for beginning to crystallise. r²SCAN relaxed the cells to zero pressure, though a cube keeps a shear stress of about 1 GPa, and aged them: it put a vacancy (neutral, and +2) or a proton at each O, or a hydride beside each metal atom, relaxed, undid that and relaxed again, and kept any form that was over 0.04 eV lower with no O–O or metal–metal bond. A wider search can still find lower ones. A sputtered or ALD film isn't made so, and its structure may differ.", "known_errors": "An initial-state shift can have the wrong sign beside a defect: in our first 450 or so defects, r²SCAN's hole added 0.4 to 1.0 eV at a hydroxyl, and took 0.3 to 1.0 eV from a metal with trapped electrons, 0.2 ± 0.1 from a hydride's metal and 0.1 ± 0.2 from an O beside a vacancy. Beside a charged defect that was alone, with no free carriers, the shifts would be roughly 0.2 eV higher for each positive charge and lower for each negative one, which can be 100% of them, and that isn't added. The few drawn atoms leave the zero of the shifts with a hole unsure by about 0.04 eV, or 8% of a shift of 0.5 eV. In five defects' cells, a cutoff of 600 eV or four k-points moved r²SCAN's shifts by at most 0.01 eV, or 2% of their mean size. Between gases, such shifts were within about 5% of those of PySCF with all electrons, though each metal had only two or three gases. No larger cell was tried, and no second code has repeated a film.", "lab_check": "Against hydroxyls' measured O 1s shifts in eight crystalline hydroxides and oxyhydroxides, r²SCAN's were 14% (0.16 eV) off on average, mostly too small, which passes our bar of 25%. LAK's and HSE06's were 12% off. In amorphous InGaZnO₄, ZnGa₂O₄ and ZnAl₂O₄, seven separations of O 1s from a metal's line, less the same in that metal's own oxide, were 92% (0.23 eV) off in r²SCAN, which misses that bar, though the sources themselves scatter by 0.1 to 0.3 eV. The shifts of metal–metal bonds in GaSe and InSe had the right sign and were 33% too small, but are too few for a test. No shift at a vacancy or a hydride was checked.", "series": "XPS shifts: added H atoms in amorphous In–Zn oxide (In:Zn = 1:2)", "cell": {"name": "cell 6, site 146", "atoms_with_no_defect": "In24 Zn48 O84", "side_Å": 12.61, "film's_density_g/cm³": 6.17}, "charge": "−1", "hydrogen_is": "H on metal", "atoms_within_4_Å_of_the_defect_or_described_below,_by_their_numbers_in_this_cell,_xyz_in_Å": "H 156: 0.00 0.00 0.00; In 19: 1.52 -0.68 0.88; Zn 60: -1.05 -1.70 0.09; In 18: -0.38 2.12 -0.61; O 93: -0.34 2.01 1.47; O 81: -1.35 -1.19 -1.79; O 86: 2.18 -0.84 -1.12; O 146: 0.20 -2.21 1.58; O 153: -2.53 1.27 -0.31; O 128: -2.38 -1.05 1.45; O 151: 1.71 2.37 -0.93; In 2: -0.01 -0.45 -3.16; O 108: -0.73 1.65 -2.64; In 15: -2.28 1.19 1.91; O 143: 1.68 0.31 2.73; Zn 67: 2.65 0.85 -1.89; Zn 57: -2.99 -0.17 -1.60; O 115: -1.37 -3.59 -0.67", "about_this_form": ["This form came from a search for H on metal, which usually isn't the lowest at this charge: in r²SCAN a hydroxyl beside a metal–metal bond is often lower."], "atoms": [{"line": "O 1s of atom 93", "is": "the most changed O within 4 Å", "neighbours_(and_how_many_O_each_metal_has)": "In at 2.08 Å (5 O), In at 2.15 Å (6 O), In at 2.16 Å (6 O)", "from_the_defect_Å": 2.51, "in_the_perfect_film": "In at 2.07 Å (5 O), In at 2.16 Å (5 O), In at 2.19 Å (6 O)", "moved_from_there_Å": 1.21, "initial-state_shift_in_r²SCAN_eV": -0.96, "of_which_the_change_from_the_perfect_film_eV": -0.48, "shift_with_the_hole_eV": {"r²SCAN": -1.07, "LAK": -1.08, "HSE06": -1.07}}, {"line": "In 3d of atom 19", "is": "the nearest metal to an H on metal", "neighbours": "O at 2.11, 2.11, 2.14 and 2.19 Å; H at 1.88 Å; nearest metal Zn at 2.88 Å", "from_the_defect_Å": 1.88, "in_the_perfect_film": "O at 2.10, 2.10, 2.12, 2.16 and 2.26 Å; nearest metal Zn at 2.99 Å", "moved_from_there_Å": 0.27, "initial-state_shift_in_r²SCAN_eV": -0.01, "of_which_the_change_from_the_perfect_film_eV": 0.11, "shift_with_the_hole_eV": {"r²SCAN": -0.19, "LAK": -0.21, "HSE06": -0.2}}], "other_atoms_within_4_Å": {"columns": "the atom (and its neighbours), its distance from the defect in Å, its initial-state shift in r²SCAN, and the change in that from the perfect film, in eV", "rows": ["Zn 60 (4 O and 1 H, was 4 O) 2.00 0.13 0.02", "In 18 (5 O and 1 H, was 5 O) 2.24 -0.32 -0.09", "O 81 (InZn3) 2.54 -0.17 -0.19", "O 86 (InZn2) 2.59 -0.32 -0.30", "O 146 (In2Zn2) 2.72 -0.34 -0.18", "O 153 (In2Zn2) 2.85 -0.07 0.07", "O 128 (In2Zn2) 2.98 0.34 0.02", "O 151 (In2Zn) 3.07 -0.51 0.01", "In 2 (5 O) 3.19 -0.07 0.00", "O 108 (In2Zn2) 3.20 -0.17 -0.07", "In 15 (6 O) 3.20 -0.14 -0.11", "O 143 (In3Zn) 3.22 -0.06 -0.05", "Zn 67 (4 O) 3.36 -0.17 -0.03", "Zn 57 (4 O) 3.40 -0.13 0.01", "O 115 (Zn4) 3.90 0.18 -0.08"]}, "initial-state_shifts_in_r²SCAN_of_the_cell's_84_O": {"mean_change_from_the_perfect_film_of_the_10_within_4_Å_eV": -0.13, "greatest_eV": {"here": 0.64, "at_the_same_sites_in_the_perfect_film": 0.61}, "number_over_+0.8_eV": {"here": 0, "at_the_same_sites_in_the_perfect_film": 0}}, "rough_addition_to_the_shifts_beside_the_defect_if_it_were_alone,_with_no_background_or_free_carriers,_as_a_point_charge_in_the_film's_calculated_static_permittivity_eV": -0.19, "mean_seconds_for_one_hole_on_16_vCPUs,_with_the_last_two_starting_from_r²SCAN's_orbitals": {"the start in PBEsol": 216, "r²SCAN": 436, "LAK": 577, "HSE06": 2262}, "run_times": ["r²SCAN ground state, with core levels and field gradients, in VASP, 2 runs (156 to 157 atoms): 397 to 506 s each on 16 vCPUs (AMD EPYC, Intel Xeon).", "single points with a core hole in r²SCAN, then LAK, then HSE06, in VASP, 2 runs (157 atoms): 3,413 to 3,572 s each on 16 vCPUs (AMD EPYC).", "LAK ground state, with core levels and field gradients, in VASP (157 atoms): 519 s on 16 vCPUs (AMD EPYC).", "HSE06 ground state, with core levels and field gradients, in VASP (157 atoms): 2,242 s on 16 vCPUs (AMD EPYC)."]}